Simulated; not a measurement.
{"title": "an adsorbed NiBr taking Br from the terrace, and leaving as NiBr₂, on Ni(111) with 1 Br on the cell's terrace", "sort": "a metal adatom's uptake of a ligand, and its desorption", "process": "chemical etching, by neutral molecules or atoms in a vacuum, with no ions, light or solvent", "equation": "*NiBr + *Br → NiBr₂(g)", "notation": "A star marks an atom or group that is bound to the metal, and (g) one molecule in the gas. The adatom is written with every ligand that touches it, whether or not that also touches the terrace.", "surface": "Ni(111), with one Ni adatom as *NiBr, and 1 further Br on the terrace in each cell (1.2 per nm²). A learned potential relaxed 240 arrangements, and DFT 3 of the lowest that have just those ligands on the adatom, a further Br near it and a whole terrace. The lowest that kept those ligands and the terrace in DFT is used, and another form may be lower.", "series": [{"series": "A metal's adatom takes a ligand from the terrace and desorbs (the element that it takes: Br; the atoms of that element that it already has: 1; its other ligands, which are O atoms: 0; the atoms of that element on the cell's terrace: 1)", "what_changes": "the metal and its face", "here": "Ni on Ni(111)"}, {"series": "A metal's adatom takes a ligand from the terrace and desorbs (the metal and its face: Ni on Ni(111); the atoms of that element that it already has: 1; its other ligands, which are O atoms: 0; the atoms of that element on the cell's terrace: 1)", "what_changes": "the element that it takes", "here": "Br"}, {"series": "A metal's adatom takes a ligand from the terrace and desorbs (the metal and its face: Ni on Ni(111); the element that it takes: Br; its other ligands, which are O atoms: 0; the atoms of that element on the cell's terrace: 1)", "what_changes": "the atoms of that element that it already has", "here": 1}, {"series": "A metal's adatom takes a ligand from the terrace and desorbs (the metal and its face: Ni on Ni(111); the element that it takes: Br; the atoms of that element that it already has: 1; its other ligands, which are O atoms: 0)", "what_changes": "the atoms of that element on the cell's terrace", "here": 1}], "method": {"slab": "The slab was cut from the bulk crystal, with 4 atomic layers. The lowest 2 are held at the bulk's places. For this record DFT relaxed all but the 32 held atoms of the slab's 67 (Ni₆₅Br₂), in a periodic cell of 9.80 by 9.80 Å at 120° (0.83 nm²) that is 22.5 Å high.", "dft": "Plane-wave PAW DFT, with a cutoff of 510 eV (around which the plane waves fade out), a 3×3 mesh of k-points shifted from Γ by 0.5 and 0.5 of a step, Gaussian smearing of 0.2 eV and a dipole correction. Each gas is one molecule in a box, at the same cutoff. Structures were converged on r²SCAN+rVV10's own forces, to 0.03 eV/Å unless a doubt says otherwise, by our optimiser, in which a learned potential only chooses the next point. Each energy is then a single point with a search for lower electronic states, magnetic ones included. That search keeps the metal's magnetic order.", "search": "Paths were searched with the potential PET-MAD (PET-MAD-S 1.6, learned from r²SCAN without spin), with D3(BJ) added. From 2 choices of reacting atoms it relaxed 96 poses with the bonds half made, tried to climb from 4 of them to saddles, and drove the bonds from 10 other starts, and found 10 paths, repeats included. The choices were of these sorts: with Br pulled along the terrace; with Br pulled off the terrace. 3 of the lowest paths were then tried in DFT. The record gives the lowest, preferring those without side reactions. Each saddle has a negative curvature in DFT, and was followed down on both sides. A lower path, or another reaction altogether, may exist. Beside those counts, a second search from 22 new starts, with another learned potential, offered DFT one further path. The path leaves out a move of over 1 Å on the terrace. So a learned potential tried 232 hops, turns and uptakes, in search of a whole route, with any minima that the terrace's symmetry or an exchange of like atoms relates taken as one. DFT sized 1 route, by a few steps of relaxation at new minima, and across the proposed modes of new saddles.", "zero_point_terms": "They are harmonic, from the vibrations of 9 atoms at and around the reacting bonds, with all the others held."}, "known_errors": ["This sort of step hasn't been checked against measurements. In a related check of 14 measured bonds of H, O, Cl and I atoms to metals, r²SCAN+rVV10 overbound by a mean 12% (28% in the four with a halogen), where RPBE erred by 5%.", "In 25 such steps whose site and path were searched again, from other seeds and harder, the barrier moved by a mean 0.09 eV (16%). It fell by 0.1 to 0.2 eV in four, and rose by 0.1 to 0.5 eV in six. ", "Energies are electronic ones, extrapolated to no smearing, with no zero-point, thermal or entropy terms and no spin–orbit coupling. They hold for this slab and coverage, and the slab's size wasn't varied for this case.", "The adatom stands for one that a step edge, an ion or earlier etching has supplied, and the cost of making it isn't included. Real metals often etch through a thicker reacted layer, or as dimers and trimers, which weren't calculated."], "doubts": ["The leaving molecule has an open shell, for which semilocal DFT without spin–orbit coupling is less sure. That bears only on the energies to the gas."], "reacting_bonds": {"mechanism_searched": "The adatom binds one more Br, which may also stay bound to the terrace. The path ends at the adsorbed NiBr₂, if that has a minimum, and the desorption is then given only as an energy.", "bonds_to_form": ["Ni65–Br67"], "bonds_free_to_break_or_stay": ["Ni60–Br67", "Ni59–Br67"]}, "outcome": "One saddle was found on the path. The step's largest rise is from the path's end to the products apart. The barrier counts from before a move of 2.1 Å to the path's start, whose own saddle wasn't located. At the path's end the new ligand is on 2 terrace atoms.", "values": [{"quantity": "barrier", "definition": "The energy of the saddle less that of the surface before the step. The path itself starts 0.06 eV above the latter, and no saddle between those two was converged.", "eV": {"r²SCAN+rVV10": 0.09, "rev-vdW-DF2": 0.07, "RPBE": 0.06}, "agreement": "The slab's 2 methods with dispersion span 0.02 eV.", "zero_point_term_to_add_eV": {"r²SCAN+rVV10": -0.01}}, {"quantity": "reverse barrier", "definition": "The energy of the saddle less that of the path's end.", "eV": {"r²SCAN+rVV10": 0.19, "rev-vdW-DF2": 0.22, "RPBE": 0.17}, "agreement": "The slab's 2 methods with dispersion span 0.03 eV, or 16% of r²SCAN+rVV10's value.", "zero_point_term_to_add_eV": {"r²SCAN+rVV10": -0.01}}, {"quantity": "largest rise", "definition": "Each method's own largest rise from one state to a later one, between the reactants and the products, among the states that it calculated. In r²SCAN+rVV10 it's from the path's end to the products apart.", "eV": {"r²SCAN+rVV10": 3.49, "rev-vdW-DF2": 3.36, "RPBE": 1.93}, "agreement": "The slab's 2 methods with dispersion span 0.13 eV, or 4% of r²SCAN+rVV10's value.", "zero_point_term_to_add_eV": {"r²SCAN+rVV10": -0.02}}, {"quantity": "reaction energy", "definition": "The energy of the products apart less that of the surface before the step. It's negative where the step releases energy. The surface after was relaxed from this path's end, and may not be in its lowest form.", "eV": {"r²SCAN+rVV10": 3.39, "rev-vdW-DF2": 3.21, "RPBE": 1.82}, "agreement": "The slab's 2 methods with dispersion agree on the sign, and span 0.18 eV, or 5% of r²SCAN+rVV10's value. RPBE, without dispersion, has the same sign as r²SCAN+rVV10.", "zero_point_term_to_add_eV": {"r²SCAN+rVV10": -0.02}}, {"quantity": "reaction energy before anything leaves", "definition": "The energy of the path's end less that of the surface before the step. The path's end may not be the adsorbed product's lowest form.", "eV": {"r²SCAN+rVV10": -0.1, "rev-vdW-DF2": -0.15, "RPBE": -0.11}, "zero_point_term_to_add_eV": {"r²SCAN+rVV10": 0.0}}, {"quantity": "desorption energy of what leaves", "definition": "The energy of the products apart less that of the path's end. It includes the surface's relaxation afterwards, and no barrier to it was searched for. The path's end may not be the adsorbed product's lowest form.", "eV": {"r²SCAN+rVV10": 3.49, "rev-vdW-DF2": 3.36, "RPBE": 1.93}, "agreement": "The slab's 2 methods with dispersion agree on the sign, and span 0.13 eV, or 4% of r²SCAN+rVV10's value. RPBE, without dispersion, has the same sign as r²SCAN+rVV10.", "zero_point_term_to_add_eV": {"r²SCAN+rVV10": -0.02}}], "rate_constants": {"about": "log₁₀ of rates in s⁻¹ over one saddle at one site, by harmonic transition-state theory. Each takes its method's energies, and r²SCAN+rVV10's quantum vibrations of the atoms that the zero-point terms cover, with those under 50 cm⁻¹ raised to that. The spread is that of the methods with dispersion. It isn't the whole error, since tunnelling, other paths, anharmonic motion and the other atoms' entropy are left out. None is given where a barrier is too low for the theory, or from a molecule that the method binds by under 3kT. They haven't been checked against measurements, and aren't rates of growth or etching.", "tables": [{"of": "From the surface before the step over the saddle. The products lie above this saddle, so the whole step can be far slower.", "rates": [{"celsius": 25, "log10_per_second": {"r²SCAN+rVV10": 11.0, "rev-vdW-DF2": 11.5, "RPBE": 11.5}, "spread_in_decades": 0.5}, {"celsius": 250, "log10_per_second": {"r²SCAN+rVV10": 11.7, "rev-vdW-DF2": 11.9, "RPBE": 12.0}, "spread_in_decades": 0.2}, {"celsius": 600, "log10_per_second": {"r²SCAN+rVV10": 12.0, "rev-vdW-DF2": 12.2, "RPBE": 12.2}, "spread_in_decades": 0.2}]}, {"of": "Backwards from the path's end over the saddle.", "rates": [{"celsius": 25, "log10_per_second": {"r²SCAN+rVV10": 9.3, "rev-vdW-DF2": 8.8, "RPBE": 9.6}, "spread_in_decades": 0.5}, {"celsius": 250, "log10_per_second": {"r²SCAN+rVV10": 10.7, "rev-vdW-DF2": 10.4, "RPBE": 10.9}, "spread_in_decades": 0.3}, {"celsius": 600, "log10_per_second": {"r²SCAN+rVV10": 11.4, "rev-vdW-DF2": 11.3, "RPBE": 11.5}, "spread_in_decades": 0.1}]}]}, "notes": ["A separate search found no form of the adsorbed product that lies more than 0.05 eV below the path's end in r²SCAN+rVV10."], "states": {"about": "All of these are r²SCAN+rVV10's, unless a key names another method. An atom's number is its place in the cell, and a bonded neighbour is any atom within about 1.3 times the sum of the covalent radii, which at a saddle can be a mere contact. Energies count from the surface before the step, with any arriving gas far away. An imaginary wavenumber is from DFT's curvature along a direction that the optimiser's model gave, so its size is a lower limit. Atoms' moments are Hirshfeld's. Where a molecule has no bound empty level, its LUMO is a state of its box. A d band's centre is taken from 10 eV below the Fermi level to 5 eV above. The dipole is the whole cell's, and is positive where its positive end is on top.", "in_order": [{"state": "the surface before the step", "is": "a minimum", "energy_eV": 0.0, "lengths_Å": {"Ni65–Br67": 4.42, "Ni60–Br67": 2.44, "Ni59–Br67": 2.43}, "bonded_neighbours_Å": {"Ni59": "9 Ni at 2.41 to 2.53, Br67 2.43", "Ni60": "9 Ni at 2.40 to 2.52, Br67 2.44", "Ni65": "Ni53 2.27, Ni52 2.27, Ni49 2.44, Br66 2.32", "Br67": "Ni64 2.43, Ni59 2.43, Ni60 2.44"}, "bader_charges_e": {"Ni59": 0.09, "Ni60": 0.1, "Ni65": 0.31, "Br67": -0.41}, "moments_muB": {"cell": 50.93, "Ni59": 0.74, "Ni60": 0.76, "Ni65": 0.93, "Br67": 0.08}, "work_function_eV": 4.9, "d_band_centres_from_the_fermi_level_eV": {"Ni59": -1.96, "Ni60": -1.96, "Ni65": -1.57}, "cell's_moment_by_method_muB": {"r²SCAN+rVV10": 50.9, "rev-vdW-DF2": 41.8, "RPBE": 42.7}, "dipole_e_Å": 0.04}, {"state": "the path's start", "is": "a minimum", "energy_eV": 0.06, "lengths_Å": {"Ni65–Br67": 3.53, "Ni60–Br67": 2.43, "Ni59–Br67": 2.44}, "other_bonds_since_the_reactants": "Ni53–Br66 and Ni64–Ni65 formed, and Ni53–Ni65 and Ni56–Br66 parted"}, {"state": "the saddle", "is": "a saddle", "energy_eV": 0.09, "lengths_Å": {"Ni65–Br67": 2.9, "Ni60–Br67": 2.55, "Ni59–Br67": 2.55}, "angles_deg": {"Ni60–Br67–Ni65": 108, "Ni59–Br67–Ni65": 107}, "imaginary_wavenumber_per_cm": 50, "bonded_neighbours_Å": {"Ni59": "9 Ni at 2.42 to 2.50, Br67 2.55", "Ni60": "9 Ni at 2.42 to 2.50, Br67 2.55", "Ni65": "Br66 2.30, Ni52 2.31, Ni49 2.31, Ni64 2.45", "Br67": "Ni64 2.39, Ni60 2.55, Ni59 2.55"}, "bader_charges_e": {"Ni59": 0.07, "Ni60": 0.07, "Ni65": 0.38, "Br67": -0.43}, "moments_muB": {"cell": 50.94, "Ni59": 0.76, "Ni60": 0.76, "Ni65": 0.91, "Br67": 0.07}, "work_function_eV": 4.82, "dipole_e_Å": 0.07, "other_bonds_since_the_reactants": "Ni53–Br66 and Ni64–Ni65 formed, and Ni53–Ni65 and Ni56–Br66 parted"}, {"state": "the path's end", "is": "a minimum", "energy_eV": -0.1, "lengths_Å": {"Ni65–Br67": 2.32, "Ni60–Br67": 3.39, "Ni59–Br67": 4.07}, "bonded_neighbours_Å": {"Ni59": "9 Ni at 2.42 to 2.46", "Ni60": "9 Ni at 2.41 to 2.48", "Ni65": "Br66 2.32, Br67 2.32, Ni52 2.34, Ni49 2.34, Ni53 2.65", "Br67": "Ni65 2.32, Ni64 2.50, Ni61 2.64"}, "bader_charges_e": {"Ni59": -0.03, "Ni60": -0.01, "Ni65": 0.37, "Br67": -0.43}, "moments_muB": {"cell": 51.06, "Ni59": 0.82, "Ni60": 0.8, "Ni65": 0.75, "Br67": 0.05}, "work_function_eV": 4.72, "dipole_e_Å": 0.12, "other_bonds_since_the_reactants": "Ni53–Br66 and Ni61–Br67 formed"}, {"state": "the surface after the step", "is": "a minimum", "bonded_neighbours_Å": {"Ni59": "9 Ni at 2.44 to 2.45", "Ni60": "9 Ni at 2.44 to 2.45"}, "bader_charges_e": {"Ni59": -0.03, "Ni60": -0.03}, "moments_muB": {"cell": 50.64, "Ni59": 0.81, "Ni60": 0.81}, "work_function_eV": 4.99, "cell's_moment_by_method_muB": {"r²SCAN+rVV10": 50.6, "rev-vdW-DF2": 41.1, "RPBE": 41.9}, "dipole_e_Å": 0.0}, {"state": "the leaving gas", "is": "a molecule of NiBr₂", "lengths_Å": {"Ni65–Br67": 2.18}, "bonded_neighbours_Å": {"Ni65": "Br67 2.18, Br66 2.18", "Br67": "Ni65 2.18"}, "bader_charges_e": {"Ni65": 0.85, "Br67": -0.43}, "moments_muB": {"molecule": 2.0, "Ni65": 1.53, "Br66": 0.24, "Br67": 0.24}, "homo_lumo_gap_eV": {"r²SCAN+rVV10": 1.97}}]}, "structures": {"about": "Positions in Å of the reacting groups and the atoms that hold them, with the vacuum along +z. The minima and saddles are r²SCAN+rVV10's. The slab is periodic in its plane, so two bonded atoms may be printed a cell apart.", "the path's start": "Ni49 -0.01 5.70 11.92; Ni52 1.26 3.49 11.92; Ni53 2.46 5.66 12.09; Ni56 3.69 3.52 11.98; Ni59 -2.44 1.38 12.01; Ni60 -3.69 3.55 12.01; Ni61 -2.44 5.70 11.96; Ni64 -1.15 3.58 12.12; Ni65 0.56 4.56 13.78; Br66 2.46 5.61 14.58; Br67 -2.49 2.80 13.99", "the saddle": "Ni49 -0.01 5.68 11.93; Ni52 1.25 3.50 11.93; Ni53 2.45 5.65 12.10; Ni56 3.69 3.52 11.98; Ni59 -2.44 1.38 12.02; Ni60 -3.69 3.55 12.02; Ni61 -2.45 5.69 11.96; Ni64 -1.19 3.55 12.00; Ni65 0.24 4.38 13.82; Br66 2.14 5.45 14.55; Br67 -2.27 2.93 14.04", "the path's end": "Ni49 0.03 5.70 11.92; Ni52 1.21 3.50 11.93; Ni53 2.44 5.67 12.02; Ni56 3.68 3.52 12.05; Ni59 -2.45 1.40 11.98; Ni60 -3.68 3.51 11.96; Ni61 -2.44 5.66 12.04; Ni64 -1.21 3.51 12.04; Ni65 0.82 4.72 13.88; Br66 3.11 4.64 14.26; Br67 -1.46 4.62 14.27"}, "run_times": ["search for an adatom's site with the learned potential PET-MAD and D3(BJ), 2 runs (67 atoms): 275 to 369 s each on 16 vCPUs (Intel Xeon).", "r²SCAN+rVV10 relaxation, with the learned potential PET-MAD choosing the steps, 8 runs (64 to 67 atoms): 456 to 1,621 s each on 16 vCPUs (AMD EPYC, Intel Xeon).", "r²SCAN+rVV10 single point, with a search for lower electronic states, 11 runs (64 to 67 atoms): 286 to 1,150 s each on 16 vCPUs (AMD EPYC, Intel Xeon, Intel Xeon 6975P-C).", "r²SCAN+rVV10 relaxations of a molecule in the DFT code, from several shapes and spins (3 atoms): 2,281 s on 8 vCPUs (AMD EPYC 9755).", "search for the step's paths with the learned potential PET-MAD and D3(BJ) (67 atoms): 566 s on 16 vCPUs (AMD EPYC).", "starts for a second search with the learned potential PET-MAD and D3(BJ) (67 atoms): 217 s on 8 vCPUs (Intel Xeon).", "searches for saddles and their ends with a learned potential, and not DFT, 6 runs (67 atoms): 13 to 75 s each on one shared H100.", "single points on a second search's paths with the learned potential PET-MAD and D3(BJ) (67 atoms): 29 s on 4 vCPUs (Intel Xeon).", "r²SCAN+rVV10 search for saddles and their ends in the DFT code, with the learned potential PET-MAD choosing the steps (67 atoms): 6,655 s on 16 vCPUs (Intel Xeon).", "r²SCAN+rVV10 relaxation of a molecule in the DFT code, with the learned potential PET-MAD choosing the steps, 2 runs (3 atoms): 45 to 138 s each on 8 vCPUs (AMD EPYC, Intel Xeon).", "r²SCAN+rVV10 single point of a molecule in the DFT code, with a search for lower electronic states, 2 runs (3 atoms): 109 to 226 s each on 8 vCPUs (Intel Xeon).", "rev-vdW-DF2 single point of a molecule in the DFT code, with a search for lower electronic states (3 atoms): 39 s on 8 vCPUs (AMD EPYC).", "RPBE single point of a molecule in the DFT code, with a search for lower electronic states (3 atoms): 20 s on 8 vCPUs (AMD EPYC).", "rev-vdW-DF2 single point, with a search for lower electronic states, 2 runs (67 atoms): 228 to 251 s each on 16 vCPUs (Intel Xeon, Intel Xeon 6975P-C).", "RPBE single point, with a search for lower electronic states, 2 runs (67 atoms): 179 to 457 s each on 16 vCPUs (Intel Xeon, Intel Xeon Platinum 8259CL).", "rev-vdW-DF2 single points on 3 structures in the DFT code, with a search for lower electronic states (67 atoms): 684 s on 16 vCPUs (Intel Xeon).", "RPBE single points on 3 structures in the DFT code, with a search for lower electronic states (67 atoms): 568 s on 16 vCPUs (Intel Xeon).", "r²SCAN+rVV10 force constants by finite differences in the DFT code, 4 runs (64 to 67 atoms): 1,761 to 5,632 s each on 16 vCPUs (Intel Xeon).", "r²SCAN+rVV10 force constants by finite differences in the DFT code (3 atoms): 198 s on 8 vCPUs (AMD EPYC).", "relaxations with a learned potential, and not DFT (67 atoms): 1 s on one shared H100.", "r²SCAN+rVV10 rough relaxation of a proposed saddle across its mode in the DFT code, with the learned potential PET-MAD choosing the steps, 2 runs (67 atoms): 568 to 681 s each on 16 vCPUs (Intel Xeon 6975P-C).", "r²SCAN+rVV10 rough relaxation of a proposed minimum in the DFT code, with the learned potential PET-MAD choosing the steps (67 atoms): 984 s on 16 vCPUs (AMD EPYC 9755)."]}